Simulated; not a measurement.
{"formula": "Ba2In4Sn3Ge", "space_group": "P-4m2", "property": "electric field gradients and quadrupole couplings", "method": {"name": "r²SCAN", "program": "dft", "known_error": "In our tests on 74 crystals, 83 quadrupole couplings of various elements lay typically 10% from the measured ones, and within 25% four times in five, though small ones can be far off."}, "notes": ["The gradients are for atoms at rest. Vzz is the tensor's principal value of largest size. A coupling is the size of eQVzz/h, for the isotope's tabulated quadrupole moment Q (Stone, IAEA, INDC(NDS)-0833, 2021). A site's number counts its element's sites in the structure's order.", "Spin–orbit coupling is left out, which can move the gradients at and beside In and Sn. In our tests it moved some heavy elements' by next to nothing, and Bi's in Bi₂Se₃ by over half.", "The remaining notes are on the crystal's structure and ground state.", "r²SCAN puts grey tin, the reference for Sn, about 0.1 eV per atom too far below white tin, the metal (against the real difference in Mehl et al., arXiv:2010.07168). So a metal's formation energy can be about 0.1 eV too high for each Sn atom, as our fit to measured intermetallics also finds, with a wide scatter. That changes its energy above the hull only where elemental Sn is a competing phase."], "caution": "Some of these results are doubtful; see the notes after them.", "structure": {"cell": {"a": 5.286, "c": 10.95}, "sites": [["Ba", "2g", 0, 0.5, 0.2618], ["In", "1a", 0, 0, 0], ["In", "1b", 0.5, 0.5, 0], ["In", "2g", 0, 0.5, 0.6105], ["Sn", "1c", 0.5, 0.5, 0.5], ["Sn", "2g", 0, 0.5, 0.8721], ["Ge", "1d", 0, 0, 0.5]], "relaxed_in": "r²SCAN", "starting_structure": "a calculated one from the Alexandria database"}, "values": {"sites": {"Ba": {"Vzz_1e21_V_per_m2": -0.82, "asymmetry": 0.26, "isotope": "137Ba", "quadrupole_coupling_size_MHz": 4.68, "highest_NQR_line_MHz": 2.37}, "In1": {"Vzz_1e21_V_per_m2": -5.71, "asymmetry": 0.0, "Vzz_axis": "along c", "isotope": "115In", "quadrupole_coupling_size_MHz": 107, "highest_NQR_line_MHz": 17.8}, "In2": {"Vzz_1e21_V_per_m2": -5.69, "asymmetry": 0.0, "Vzz_axis": "along c", "isotope": "115In", "quadrupole_coupling_size_MHz": 106, "highest_NQR_line_MHz": 17.7}, "In3": {"Vzz_1e21_V_per_m2": 2.96, "asymmetry": 0.71, "Vzz_axis": "at right angles to c", "isotope": "115In", "quadrupole_coupling_size_MHz": 55.2, "highest_NQR_line_MHz": 8.81}, "Sn1": {"Vzz_1e21_V_per_m2": -16.1, "asymmetry": 0.0}, "Sn2": {"Vzz_1e21_V_per_m2": -3.32, "asymmetry": 0.05}, "Ge": {"Vzz_1e21_V_per_m2": -10.3, "asymmetry": 0.0, "isotope": "73Ge", "quadrupole_coupling_size_MHz": 48.6, "highest_NQR_line_MHz": 8.11}}}, "ground_state": {"method": "r²SCAN", "program": "dft", "energy_above_hull_meV_per_atom": 42, "magnetic_order": "none"}, "notes_on_the_results": {"notes": ["By Löwdin's projections, In1's p orbital along the axis of Vzz holds 0.72 electrons, and the two across it 0.58 each on average; In2's p orbital along the axis of Vzz holds 0.72 electrons, and the two across it 0.59 each on average; In3's p orbital along the axis of Vzz holds 0.65 electrons, and the two across it 0.69 each on average. These counts move charge from anions to cations, so they compare only between sites with like neighbours, and to about 0.03 electron. In our tests an imbalance of under 0.2 electron followed the gradient poorly.", "At Ba, Sn1, Sn2 and Ge, a coarser mesh of k-points may change the gradient by up to a quarter, or by 0.04 × 10²¹ V/m² where it is small."]}, "run_times": {"this_property": ["r²SCAN single point with electric field gradients (10 atoms, 1,280 k-points): 32 s on 16 vCPUs (AMD EPYC).", "r²SCAN single point with electric field gradients (10 atoms, 576 k-points): 55 s on 4 vCPUs (AMD EPYC).", "r²SCAN single point (10 atoms, 294 k-points): 36 s on 4 vCPUs (AMD EPYC).", "Together these used 15 vCPU-minutes."]}}